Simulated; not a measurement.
{"reaction": "[MoOCl4]2 → 2 MoOCl4", "what": "Splitting the dimer of tetrachlorooxomolybdenum, in the gas", "about": "Each species is calculated as one uncharged molecule in vacuum, in its lowest form found, whatever its form in a real solid, liquid or vapour. Molecules are chosen to fill series, and some have never been made.", "method": {"program": "The DFT code, in Gaussian basis sets, with all electrons and scalar relativity (X2C).", "structures": "Shapes, conformers and spins were searched with the learned potential OrbMol-v2. The lowest few of each spin were then relaxed in PBE0-D3(BJ), which also gave the harmonic vibrations. That used x2c-TZVPPall on C and H, and the energies' basis on other atoms.", "energies": "Single points on those structures, each with a search for lower electronic states, in x2c-TZVPPall (quadruple zeta from K on) with added diffuse functions, and with no counterpoise correction. Open shells are unrestricted, and so is a singlet where that lowers it. Each species has the spin that is lowest in ωB97M-V, which is the main method. ωB97M(2) is a double hybrid.", "CCSD(T)": "On restricted Hartree–Fock orbitals, in x2c-TZVPPall, plus MP2's change on going to x2c-QZVPPall with added diffuse functions. Hf to Hg instead have cc-pwCVTZ-PP and cc-pwCVQZ-PP, with core potentials. The valence is correlated, with any shells just under it, and the rest is frozen. It isn't extrapolated to a complete basis.", "thermal_terms": "An ideal gas at 1 bar, of rigid rotors with PBE0-D3(BJ)'s unscaled harmonic vibrations. The entropy of modes under about 100 cm⁻¹ is damped by Grimme's formula. Only one conformer counts, so entropies and free energies of floppy molecules are rough. All the methods share these terms, and the spin–orbit shift.", "charges_and_bond_orders": "Intrinsic charges and spin populations come from the DFT code's own form of intrinsic atomic orbitals, and bond orders are Wiberg–Mayer indices in similar orbitals.", "spin_orbit_coupling": "Its shift is that of self-consistent two-component PBE0, in a triple-zeta basis with spin–orbit core potentials on heavy atoms. A light degenerate radical has its first-order lowering instead, and a free F, Cl or Br atom has its hydride's shift plus that lowering (an atom's from the DFT code's built-in PBE atom)."}, "check_against_measurements": "This reaction counts as unchecked, as the check had too few cases like it. On 20 measured enthalpies of splitting dimers (halides of Li, Na, K, Al, Ga, In, Sn and Fe, and Al2Me6), ωB97M-V is off by a mean of 5 kJ/mol (3.1%), and passes the marks that were set beforehand.", "check_of_the_search": "Of 139 random reactions that were searched again, with 2.5 times the effort and other random starts, 0 of 263 species and 2 of 32 saddles came out over 4 kJ/mol lower. The largest fall in a barrier was 41 kJ/mol (13%). The reaction enthalpies moved by a mean of 0.1 kJ/mol (0.04%). That leaves out 1 whose repeat hadn't ended.", "products_less_reactants": {"enthalpy_at_298_K_kJ_per_mol": {"ωB97M-V": 39.4, "PBE0-D3(BJ)": 37.3, "r²SCAN-D4": 31.9, "ωB97M(2)": 48.4, "CCSD(T)": 42.3}, "agreement": "The 5 values agree on its sign. They span 17 kJ/mol, or 42% of ωB97M-V's.", "its_parts_kJ_per_mol": {"ωB97M-V electronic energy": 44.4, "spin–orbit shift": -0.1, "PBE0-D3(BJ) zero-point energy": -2.5, "heating to 298 K": -2.5}, "PBE0-D3(BJ)_entropy_at_298_K_J_per_mol_K": 175, "ωB97M-V_Gibbs_energy_at_1_bar_kJ_per_mol": {"298 K": -13, "500 K": -52, "700 K": -90}, "D3(BJ)_dispersion's_part_of_PBE0's_value_kJ_per_mol": 36.2}, "ceilings_on_the_rate": {"method": "A rough ceiling, as no path was searched: the equilibrium constant, times the rate at which the two products would rejoin if every collision of hard spheres 5 Å across did so, and at most kT/h. A barrier to rejoining, a change of spin or the need to line up makes the real rate lower, perhaps by powers of ten. It's the forward rate alone, in the high-pressure limit, so a small molecule at a reactor's pressure can be far slower, and a surface far faster. The rates aren't checked against measurements, and an error of 10 kJ/mol changes one 8-fold at 300 °C. The methods share their entropies, whose error can be tenfold too, and isn't in the spread.", "200 °C": "In every method it's at the cap that kT/h sets, 10^13.0 per s, so the energies don't limit it.", "300 °C": "In every method it's at the cap that kT/h sets, 10^13.1 per s, so the energies don't limit it.", "400 °C": "In every method it's at the cap that kT/h sets, 10^13.1 per s, so the energies don't limit it."}, "species": [{"species": "[MoOCl4]2", "name": "tetrachlorooxomolybdenum dimer", "formula": "Cl8Mo2O2", "spin": "singlet", "starts_relaxed": {"by the learned potential": 48, "by DFT, until clearly higher": 4}, "in_PBE0-D3(BJ)": {"bonds_to_the_centre": [{"ligand": "O", "count": 2, "distances_Å": {"Mo–O": 1.632}, "bond_order": 2.05, "relaxed_force_constant_N_per_m": 957, "ligand's_intrinsic_charge_e": -0.31}, {"ligand": "Cl", "count": 6, "distances_Å": {"Mo–Cl": 2.273}, "bond_order": 0.89, "relaxed_force_constant_N_per_m": 216, "ligand's_intrinsic_charge_e": -0.26}, {"ligand": "Cl", "count": 2, "binds": "bridging", "distances_Å": {"Mo–Cl": [2.339, 3.109]}, "sum_of_those_bonds'_orders": 0.81, "ligand's_intrinsic_charge_e": -0.34}], "angles_degrees": {"Cl–Mo–Cl": [77, 78, 79, 86, 89, 156, 157], "Cl–Mo–O": [101, 103, 177]}, "distance_between_the_centres_Å": 4.3, "bond_order_between_the_centres": 0.0, "centre's_charge_e": {"intrinsic": 1.43, "Bader": 2.43}, "dipole_moment_D": 0.0, "highest_filled_level_eV": -8.93, "orbital_gap_eV": 3.31, "zero_point_energy_kJ_per_mol": 49.2, "entropy_at_298_K_J_per_mol_K": 583, "strongest_harmonic_infrared_bands_[cm⁻¹,km/mol]": [[136, 35], [387, 142], [411, 215], [425, 297], [1095, 272]], "atoms_Å": "Mo 0.000 0.000 0.000; O -1.608 0.209 -0.182; Cl 0.541 1.778 1.308; Cl 0.870 1.106 -1.779; Cl 3.038 -0.471 0.463; Cl 0.331 -1.954 -1.113; Mo 3.094 -1.746 2.423; O 4.702 -1.955 2.605; Cl 2.553 -3.524 1.113; Cl 2.224 -2.852 4.202; Cl 0.056 -1.275 1.959; Cl 2.763 0.207 3.536"}}, {"species": "MoOCl4", "name": "tetrachlorooxomolybdenum", "formula": "Cl4MoO", "spin": "singlet", "starts_relaxed": {"by the learned potential": 16, "by DFT, until clearly higher": 3}, "in_PBE0-D3(BJ)": {"bonds_to_the_centre": [{"ligand": "O", "count": 1, "distances_Å": {"Mo–O": 1.633}, "bond_order": 2.02, "relaxed_force_constant_N_per_m": 952, "ligand's_intrinsic_charge_e": -0.33}, {"ligand": "Cl", "count": 4, "distances_Å": {"Mo–Cl": 2.278}, "bond_order": 0.87, "relaxed_force_constant_N_per_m": 212, "ligand's_intrinsic_charge_e": -0.28}], "angles_degrees": {"Cl–Mo–Cl": [86, 87, 151], "Cl–Mo–O": [104]}, "centre's_charge_e": {"intrinsic": 1.46, "Bader": 2.42}, "dipole_moment_D": 0.14, "highest_filled_level_eV": -8.86, "orbital_gap_eV": 3.27, "zero_point_energy_kJ_per_mol": 23.4, "entropy_at_298_K_J_per_mol_K": 379, "strongest_harmonic_infrared_bands_[cm⁻¹,km/mol]": [[153, 33], [263, 2], [404, 6], [414, 396], [1096, 101]], "atoms_Å": "Mo 0.000 0.000 0.000; O -0.665 -0.714 1.310; Cl -1.781 0.538 -1.315; Cl 0.373 -1.719 -1.449; Cl 2.239 -0.049 0.415; Cl 0.089 2.211 0.545"}}], "notes_on_the_results": {"remarks": ["The dimer is bridged by 2 Cl."]}, "run_times": ["search over shapes, conformers and spins, with the learned potential OrbMol-v2, 2 runs (6 to 12 atoms): 22 to 130 s each on 4 vCPUs (AMD EPYC).", "PBE0-D3(BJ) relaxations and vibrations, in the DFT code (12 atoms): 1,495 s on 8 vCPUs (AMD EPYC).", "single points in four functionals, with PBE0's charges and bond orders, in the DFT code (12 atoms): 195 s on 8 vCPUs (AMD EPYC).", "PBE0-D3(BJ) relaxations and vibrations, in the DFT code (6 atoms): 486 s on 4 vCPUs (AMD EPYC).", "single points in four functionals, with PBE0's charges and bond orders, in the DFT code (6 atoms): 111 s on 4 vCPUs (AMD EPYC).", "PBE0 single points without and with spin–orbit coupling, in the DFT code (12 atoms): 34 s on 8 vCPUs (AMD EPYC).", "CCSD(T) in a triple-zeta basis, and MP2 in a quadruple-zeta one, in the DFT code (12 atoms): 50 s on one H200.", "PBE0 single points without and with spin–orbit coupling, in the DFT code (6 atoms): 12 s on 4 vCPUs (AMD EPYC).", "CCSD(T) in a triple-zeta basis, and MP2 in a quadruple-zeta one, in the DFT code (6 atoms): 35 s on 16 vCPUs (AMD EPYC)."]}